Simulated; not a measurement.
{"formula": "CuScSe2", "space_group": "P2_1/c", "property": "band gap", "method": {"name": "HSE06, without phonons or spin–orbit coupling, but for the values that name the coupling", "program": "dft", "known_error": "In our tests on 80 compounds of Cu or Ag, HSE06 missed the measured gap by 0.35 eV on average, and was usually too narrow."}, "notes": ["Coordinates of k are in the reciprocal axes of the conventional cell."], "structure": {"cell": {"a": 9.222, "b": 7.77, "c": 12.672, "beta": 132.96}, "sites": [["Cu", "4e", 0.1686, 0.0017, 0.3953], ["Cu", "4e", 0.3283, 0.2489, 0.3541], ["Sc", "4e", 0.001, 0.2432, 0.5056], ["Sc", "4e", 0.4958, 0.4989, 0.2402], ["Se", "4e", 0.1614, 0.504, 0.7004], ["Se", "4e", 0.1695, 0.5053, 0.2081], ["Se", "4e", 0.3342, 0.7468, 0.5425], ["Se", "4e", 0.3332, 0.2422, 0.0481]], "relaxed_in": "r²SCAN", "starting_structure": "a calculated one from the Alexandria database"}, "values": {"band_gap_eV": 1.55, "gap_type": "indirect, but nearly direct", "valence_top_at": "Γ", "conduction_bottom_at": "zone-boundary point k = (0.5, 0, 0)", "least_direct_gap_eV": 1.57, "least_direct_gap_at": "Γ", "band_gap_with_spin_orbit_eV": 1.48}, "ground_state": {"method": "r²SCAN", "program": "dft", "energy_above_hull_meV_per_atom": 0, "band_gap_eV": 0.9, "magnetic_order": "none"}, "notes_on_the_results": {"notes": ["The gap with spin–orbit coupling is HSE06's, less the 0.07 eV that the coupling takes from the gap in r²SCAN on this structure."]}, "run_times": {"this_property": ["HSE06 single point with band energies (32 atoms, 24 k-points, bands at 3 k-points): 94 s on 32 vCPUs (Intel Xeon).", "r²SCAN+SOC single point with band energies (32 atoms, 24 k-points, with a search for the band edges over many further k-points): 70 s on 16 vCPUs (Intel Xeon).", "Together these used 69 vCPU-minutes.", "Of these, the runs added for a study of the band edges with spin–orbit coupling (methods run: r²SCAN+SOC) used 19 vCPU-minutes.", "A calculation may also rest on runs that weren't added for it."]}}